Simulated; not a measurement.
{"material": "Ruddlesden–Popper Ca₄Zr₃O₁₀, stress-free", "wanted": "its permittivity, soft modes and gap, as a capacitor's dielectric", "series": ["Ruddlesden–Popper A₄Zr₃O₁₀, stress-free: A changes", "Ruddlesden–Popper Ca₄M₃O₁₀, stress-free: M changes", "Ruddlesden–Popper Caₙ₊₁ZrₙO₃ₙ₊₁, stress-free: n changes"], "method": "Plane-wave PAW DFT in VASP 6.6.1 (a patched build, r10 and r13), at 0 K and without spin, in a neutral periodic cell, Ca₈Zr₆O₂₀. It has a cutoff of 600 eV, mostly the GW potentials, a correction for Pulay stress, and 16 k-points, moved a quarter of a step off Γ. The learned potential PET-MAD searched for distortions from 34 shaken starts, and PBEsol relaxed its lowest 2 minima and went on from the lowest. Each functional relaxed the atoms and the lattice itself, and went on downhill wherever a vibration at Γ was unstable, alone or with a strain, whose stiffness was taken from the learned potential. So only distortions with this cell's period were tried. Force constants are by central differences: along all 99 directions in PBEsol, and along the soft and polar ones (17 in r²SCAN+rVV10 and 17 in the LDA) in the others, with PBEsol's between the rest. Optical permittivities and Born charges are by perturbation theory, which VASP doesn't have for meta-GGAs. So each permittivity that is labelled r²SCAN+rVV10 has that functional's structure and forces, but PBEsol's optical part and Born charges on that structure. For fields of 1 MV/cm, the atoms are relaxed at fixed strain under the field's forces on their zero-field Born charges, with the symmetry that the field leaves. Gaps are on a finer mesh through Γ. A hybrid's is for the r²SCAN+rVV10 structure, as PBEsol's gap there plus the hybrid's change from it on a coarse mesh. The dielectric-dependent hybrid is PBE0 with its share of exact exchange set to 1 over PBEsol's mean optical permittivity there. In the LDA the force constants and the relaxations in a field have a real-space grid twice as fine as the structure's, since the force on Zr is sensitive to it.", "definitions": "Permittivities are relative and at fixed strain, for one domain with classical ions at 0 K, and have no part from moving walls, hopping defects or carriers. a, b and c are the conventional axes of the ideal Ruddlesden–Popper structure, as this cell deforms them. Where it shears them, values along a, b and c are along the three perpendicular directions that lie nearest to them. A mean is a third of the trace. A numerical range is for every force constant being 0.1 eV/Å² stiffer or softer, and a permittivity is given as over a value where a direction that carries a dipole is too flat to resolve. The permittivity between two fields is the change in electric displacement over the change in field, each applied to the relaxed cell. An axis's soft mode is the lowest transverse vibration that gives at least a tenth of the ions' permittivity along it, or else the one that gives most. Where several give about a tenth, a slight change in the forces can change which that is. A negative frequency is an imaginary one. A polar distortion is one that allows a polarisation which the ions on their ideal sites wouldn't, and may be only a dopant's off-centring. Shifts are from the nearest ideal sites, less the anions' mean shift. Their polarisation has no part from the electrons, and includes that of the atoms that move around a dopant or vacancy, which isn't ferroelectricity. Space groups hold within 0.012 Å, and coordinations are Hoppe's effective ones. A cell's framework is the bonds of the cations on Zr's sites, up to 1.3 times each one's mean length. The cell counts as its phase while it keeps most of the ideal framework's bonds, gains few others, and keeps roughly its shape, so it may be tilted, distorted, or rebuilt around a dopant.", "known_errors": ["Against measurements, where the first method is judged by marks that were set beforehand. In these checks alone, a cell with any polar distortion counts as having a 1/ε of 0, since none of the measured crystals is ferroelectric.", "1/ε of zirconates, hafnates, scandates and like perovskites at room temperature, in r²SCAN+rVV10, PBEsol and the LDA: 22 values are off by a mean 10%, 13% and 11%, or with signs −2.5%, −8% and −2.3% (mark 20%). That passes.", "1/ε between undoped oxides or their axes, in r²SCAN+rVV10, PBEsol and the LDA: 20 changes are off by 23%, 24% and 26% of their mean size (mark 50%); the sign is right in 20, 20 and 20 of 20 (mark 80%). That passes. Scored again afterwards, with each polar cell's own permittivity: 20 changes are off by 24%, 26% and 26% of their mean size; the sign is right in 20, 19 and 20 of 20.", "The permittivity in a field has no check against measurements for such oxides.", "Undoped oxides' soft modes at room temperature, in r²SCAN+rVV10, PBEsol and the LDA: 11 values are off by a mean 17%, 27% and 15%, or with signs −14%, −27% and −9% (mark 15%). That misses.", "Undoped oxides' lattice constants at room temperature, in r²SCAN+rVV10, PBEsol and the LDA: 12 values are off by a mean 0.2%, 0.3% and 1.2%, or with signs −0.2%, −0.3% and −1.2% (mark 0.5%). That passes.", "Undoped oxides' optical permittivity, which for the first method is PBEsol's on its structure, in r²SCAN+rVV10, PBEsol and the LDA: 7 values are off by a mean 15%, 16% and 15%, or with signs 15%, 16% and 15% (mark 10%). That misses.", "Undoped oxides' gaps, mostly optical ones, in HSE06, the dielectric-dependent hybrid, r²SCAN+rVV10, PBEsol and the LDA: 18 values are off by a mean 8%, 6%, 29%, 42% and 40%, or with signs −2.6%, 3.0%, −29%, −42% and −40% (mark 10%); 11 changes are off by 38%, 20%, 38%, 48% and 43% of their mean size (mark 50%); the sign is right in 10, 11, 10, 9 and 10 of 11 (mark 80%). That passes.", "A ferroelectric cell's permittivity is that of one frozen domain. So a dopant or strain that makes it more polar can lower it here, and yet raise it at room temperature, by bringing the Curie point nearer. No such permittivity has a check against measurements.", "A finer k-mesh moved a soft mode's force constant by up to 0.1 eV/Å² in rutile, anatase and SrTiO₃, which is about 3% of a permittivity of 100, and 30% of one of 1,000. Equivalent axes can differ by as much. Four cases were repeated whole on finer meshes, which moved their gaps by under 1%.", "In the first 63 repeats in Quantum ESPRESSO, with other potentials, PBEsol's 1/ε differed by a median 3%. Soft crystals differed more: KTaO₃'s permittivity was about 330 here and 2,500 there, and BaO's 109 and 75.", "The learned potential slightly favours polar forms. Of the first 135 cells that were searched again from another seed, two ended lower, by 1 and 4 meV per formula unit. "], "static_permittivity_along_a_b_c": {"r²SCAN+rVV10": [26.2, 26.2, 22.9], "PBEsol": [28.3, 28.3, 24.8], "LDA": [25.5, 25.5, 23.5]}, "mean_static_permittivity": {"r²SCAN+rVV10": 25.1, "PBEsol": 27.1, "LDA": 24.8}, "principal_static_permittivities": {"r²SCAN+rVV10": [21.9, 26.3, 27.1], "PBEsol": [23.6, 28.6, 29.2], "LDA": [22.1, 25.8, 26.6]}, "optical_permittivity_along_a_b_c": {"PBEsol": [4.46, 4.46, 4.37], "LDA": [4.48, 4.48, 4.38]}, "along b (the most polarisable axis in PBEsol)": {"static_permittivity's_numerical_range": {"r²SCAN+rVV10": [25.8, 26.7], "PBEsol": [27.7, 28.9], "LDA": [25.0, 26.0]}, "permittivity_between_fields_of_±1_MV_per_cm": {"r²SCAN+rVV10": 26.1, "PBEsol": 28.2, "LDA": 25.5}, "polarisation_gained_in_each_field_uC_per_cm2": {"r²SCAN+rVV10": [2.22, 2.22], "PBEsol": [2.41, 2.41], "LDA": [2.17, 2.17]}, "energy_stored_in_each_field_J_per_cm3": {"r²SCAN+rVV10": [1.11, 1.11], "PBEsol": [1.2, 1.2], "LDA": [1.09, 1.09]}}, "soft_mode_along_a_b_c_per_cm": {"r²SCAN+rVV10": [211, 211, 93], "PBEsol": [206, 206, 89], "LDA": [207, 207, 91]}, "its_share_of_the_ions'_permittivity": {"r²SCAN+rVV10": [0.11, 0.11, 0.1], "PBEsol": [0.12, 0.12, 0.13], "LDA": [0.14, 0.14, 0.14]}, "the_cell's_lowest_and_highest_optical_vibration_per_cm": {"PBEsol": [76, 748]}, "gap_eV": {"r²SCAN+rVV10": 4.65, "PBEsol": 4.11, "LDA": 4.13, "HSE06": 5.76, "dielectric-dependent hybrid": 6.28}, "dielectric-dependent_hybrid's_share_of_exact_exchange": 0.226, "space_group": {"r²SCAN+rVV10": "P2_1/c", "PBEsol": "P2_1/c", "LDA": "P2_1/c"}, "a_b_c_A": {"r²SCAN+rVV10": [4.024, 4.024, 27.876], "PBEsol": [4.016, 4.016, 27.8], "LDA": [3.98, 3.98, 27.516]}, "angles_deg": {"r²SCAN+rVV10": [90.6, 90.6, 88.2], "PBEsol": [90.6, 90.6, 88.1], "LDA": [90.6, 90.6, 88.0]}, "volume_per_formula_unit_A3": {"r²SCAN+rVV10": 225.54, "PBEsol": 224.06, "LDA": 217.81}, "mean_polar_shift_of_Zr_along_a_b_c_A": {"r²SCAN+rVV10": [0.0, 0.0, 0.0], "PBEsol": [0.0, 0.0, 0.0], "LDA": [0.0, 0.0, 0.0]}, "mean_angle_at_the_anions_that_join_octahedra_deg": {"r²SCAN+rVV10": 145.5, "PBEsol": 145.4, "LDA": 144.6}, "what_explains_them_in_r²SCAN+rVV10": {"by_element": {"Ca": {"mean_bond_A": 2.399, "shortest_bond_A": 2.249, "coordination": 5.7, "largest_shift_A": 0.34, "mean_PBEsol_born_charge_along_a_b_c_e": [2.37, 2.37, 2.47]}, "Zr": {"mean_bond_A": 2.099, "shortest_bond_A": 2.064, "coordination": 6.0, "largest_shift_A": 0.16, "mean_PBEsol_born_charge_along_a_b_c_e": [5.77, 5.77, 5.35]}, "O": {"largest_shift_A": 0.69, "mean_PBEsol_born_charge_along_a_b_c_e": [-2.68, -2.68, -2.59]}}, "framework's_bonds": {"ideal": 36, "lost": 0, "new": 0}, "valence_edge": {"over_the_mean_potential_at_the_oxygen_cores_eV": 121.36, "elements'_shares": {"O": 0.94}}, "conduction_edge": {"over_the_mean_potential_at_the_oxygen_cores_eV": 126.02, "elements'_shares": {"Zr": 0.84, "Ca": 0.08, "O": 0.08}}}, "run_times": ["a search with the learned potential PET-MAD, 3 runs (16 to 34 atoms): 34 to 174 s each on 16 vCPUs (AMD EPYC).", "PBEsol relaxation in VASP, 3 runs (34 atoms): 211 to 472 s each on 32 vCPUs (AMD EPYC, Intel Xeon).", "PBEsol forces on displaced atoms in VASP, 5 runs (34 atoms): 768 to 1,641 s each on 32 vCPUs (AMD EPYC, Intel Xeon).", "r²SCAN+rVV10 relaxation in VASP (34 atoms): 942 s on 32 vCPUs (Intel Xeon).", "PBEsol permittivity and Born charges by perturbation theory in VASP, 2 runs (34 atoms): 1,611 to 2,199 s each on 32 vCPUs (AMD EPYC).", "r²SCAN+rVV10 forces on displaced atoms in VASP, 6 runs (34 atoms): 657 to 1,210 s each on 32 vCPUs (AMD EPYC, Intel Xeon).", "LDA relaxation in VASP (34 atoms): 193 s on 32 vCPUs (Intel Xeon).", "LDA forces on displaced atoms in VASP, 5 runs (34 atoms): 266 to 1,313 s each on 32 vCPUs (AMD EPYC, Intel Xeon).", "r²SCAN+rVV10 relaxation under constant forces in VASP (34 atoms): 1,468 s on 32 vCPUs (AMD EPYC).", "r²SCAN+rVV10 levels on a fine mesh in VASP (34 atoms): 372 s on 32 vCPUs (AMD EPYC).", "PBEsol relaxation under constant forces in VASP (34 atoms): 442 s on 32 vCPUs (AMD EPYC).", "PBEsol levels on a fine mesh in VASP, 2 runs (34 atoms): 215 to 268 s each on 32 vCPUs (AMD EPYC).", "LDA permittivity and Born charges by perturbation theory in VASP (34 atoms): 1,832 s on 32 vCPUs (AMD EPYC).", "LDA relaxation under constant forces in VASP (34 atoms): 297 s on 32 vCPUs (Intel Xeon).", "LDA levels on a fine mesh in VASP (34 atoms): 158 s on 32 vCPUs (AMD EPYC).", "HSE06 single point in VASP, 3 runs (16 to 34 atoms): 238 to 1,534 s each on 32 vCPUs (AMD EPYC, Intel Xeon).", "dielectric-dependent hybrid single point in VASP (34 atoms): 1,389 s on 32 vCPUs (Intel Xeon).", "PBEsol relaxation in VASP, 4 runs (16 to 20 atoms): 86 to 160 s each on 16 vCPUs (AMD EPYC, Intel Xeon).", "PBEsol forces on displaced atoms in VASP, 3 runs (16 to 20 atoms): 248 to 630 s each on 16 vCPUs (AMD EPYC).", "r²SCAN+rVV10 relaxation in VASP, 2 runs (16 to 20 atoms): 686 to 951 s each on 16 vCPUs (AMD EPYC).", "PBEsol permittivity and Born charges by perturbation theory in VASP, 2 runs (16 to 20 atoms): 528 to 764 s each on 16 vCPUs (AMD EPYC).", "r²SCAN+rVV10 forces on displaced atoms in VASP, 3 runs (16 to 20 atoms): 694 to 871 s each on 16 vCPUs (AMD EPYC).", "LDA relaxation in VASP, 2 runs (16 to 20 atoms): 154 to 184 s each on 16 vCPUs (AMD EPYC).", "LDA forces on displaced atoms in VASP, 2 runs (16 to 20 atoms): 131 to 442 s each on 16 vCPUs (AMD EPYC).", "PBEsol levels on a fine mesh in VASP, 2 runs (16 to 20 atoms): 126 to 185 s each on 16 vCPUs (AMD EPYC)."]}